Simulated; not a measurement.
{"formula": "Ag3PO4", "space_group": "C2/c", "property": "quasiparticle band gap", "method": {"name": "G₀W₀ from r²SCAN with the DFT code's correction for the incomplete basis, without phonons or spin–orbit coupling, but for the values that name the coupling", "program": "The DFT code, with the basis correction from", "known_error": "In our tests on 29 compounds of Ag, G₀W₀ from r²SCAN with the basis correction and the self-energy's diagonal alone missed 16 measured band gaps by 0.2 eV on average (by 7% in the median) and by 0.4 at worst, and was too wide in 4 and too narrow in 12. It lay from 0.27 eV below to 0.70 eV above the 13 measured optical gaps, which excitons can lower, and differed from them by 9% in the median. Spin–orbit coupling was included in those tests."}, "notes": ["For the gap with spin–orbit coupling, each band edge is moved as the coupling moves it in r²SCAN.", "Excitons absorb light below this gap: by some tens of meV in a covalent semiconductor, by up to several tenths of an eV in an oxide, and by 1 to 4 eV where molecular ions or separate groups, such as NO₂⁻ or VO₄³⁻, hold them.", "Coordinates of k are in the reciprocal axes of the conventional cell."], "structure": {"cell": {"a": 9.996, "b": 4.942, "c": 9.988, "beta": 116.16}, "sites": [["Ag", "4a", 0, 0, 0], ["Ag", "8f", 0.2369, 0.447, 0.0955], ["P", "4e", 0, 0.5084, 0.25], ["O", "8f", 0.084, 0.3278, 0.389], ["O", "8f", 0.1124, 0.312, 0.7224]], "relaxed_in": "r²SCAN", "starting_structure": "a guess, made by putting other elements into another crystal's structure, and relaxing or resizing it with learned potentials"}, "values": {"band_gap_eV": 2.25, "gap_type": "indirect", "valence_top_at": "near k = (0, 0.59, 0)", "conduction_bottom_at": "Γ", "least_direct_gap_eV": 2.87, "least_direct_gap_at": "Γ", "numerical_error_eV": 0.25, "quasiparticle_weight_at_valence_top": 0.75, "quasiparticle_weight_at_conduction_bottom": 0.79, "gap_between_the_same_states_in_r²SCAN_eV": 0.76, "gap_between_the_same_states_with_bare_exchange_eV": 8.8, "band_gap_with_spin_orbit_eV": 2.24, "least_direct_gap_with_spin_orbit_eV": 2.86}, "ground_state": {"method": "r²SCAN", "program": "dft", "energy_above_hull_meV_per_atom": 0, "band_gap_eV": 0.76, "magnetic_order": "none"}, "notes_on_the_results": {"notes": ["On 32 k-points, with the screening and the empty bands cut off at 100 eV, G₀W₀'s gap is an unconverged 1.80 eV between the final edge states. Extrapolating the mesh, from 15 and 32 points, changes that by −0.01 eV. The DFT code's own correction for the incomplete basis, taken from two further runs on that finer mesh, one without it and one with it and with the program's own choice of bands and screening cutoff, changes it by +0.46 eV. An edge lies between the mesh's points, where the correction is interpolated. The numerical error is about ±0.25 eV, mostly from the basis. The basis's share of that error isn't measured for this crystal, but is taken as 40% of the correction, and at least 0.25 eV.", "G₀W₀ more than doubles r²SCAN's gap, so it depends more than usual on that start. In our tests on 14 such crystals (with an extrapolated basis), a start from HSE06 gave 0.1 to 1.3 eV more, with a median of 0.45.", "The compact d levels of Ag converge very slowly with the basis in GW, so where they form a band edge, the gap rests on the DFT code's correction for that basis, and may be off by a few tenths of an eV.", "Spin–orbit coupling changes r²SCAN's gap by under 0.02 eV.", "As is usual, this G₀W₀ takes only the self-energy's diagonal, and linearises the quasiparticle equation. The weights Z are from the runs without the basis correction.", "The DFT code gives the quasiparticle levels and their correction for the basis, and our own scripts extrapolate them in k-points and interpolate them onto a denser mesh of k-points."]}, "run_times": {"this_property": ["G₀W₀@r²SCAN quasiparticle energies with their ground state (16 atoms, 15 k-points, 589 bands, 100 eV screening cutoff): 24 s on 4 vCPUs (AMD EPYC).", "G₀W₀@r²SCAN quasiparticle energies with their ground state (16 atoms, 32 k-points, 589 bands, 100 eV screening cutoff): 18 s on 16 vCPUs (AMD EPYC).", "r²SCAN single point with band energies, 2 runs (16 atoms, 120 k-points): 17 s (bands at 12 k-points) and 18 s (bands at 2 k-points) on 4 vCPUs (AMD EPYC).", "G₀W₀@r²SCAN quasiparticle energies without the basis correction, with their ground state (16 atoms, 32 k-points, 589 bands, 100 eV screening cutoff): 2.5 min on 4 vCPUs (Intel Xeon).", "G₀W₀@r²SCAN quasiparticle energies with the basis correction, with their ground state (16 atoms, 32 k-points, 394 bands, 100 eV screening cutoff): 2.6 min on 4 vCPUs (Intel Xeon).", "r²SCAN+SOC single point with band energies (16 atoms, 64 k-points, with a search for the band edges over many further k-points): 23 s on 16 vCPUs (AMD EPYC).", "Together these used 35 vCPU-minutes."]}}